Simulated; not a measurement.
{"subject": "Diffusion of one Sb adatom on Zn(0001)", "series": ["Adatoms on Zn(0001), in which the adatom changes", "Sb adatoms on metals' close-packed faces, in which the substrate's metal changes"], "substrate": "The cell has Zn₆₄ and one adatom, in 10.38 × 10.38 Å at 60°, and is 22.8 Å high. It was cut from the hcp crystal (a = 2.594 Å in r²SCAN+rVV10, and r²SCAN+rVV10's c/a of 1.881), with close-packed rows along x, and its lowest 32 atoms are held. The clean slab was relaxed in each semilocal method, also from one random shake, which found nothing lower by over 0.02 eV. No other reconstruction was tried, whatever the real face does.", "method": {"r²SCAN+rVV10": "Plane-wave PAW in the DFT code, with a cutoff of 450 eV (the middle of a smooth one), 3 × 3 k-points centred on Γ, Gaussian smearing of 0.15 eV extrapolated to zero, and a dipole correction. Sites and saddles were run without spin, unless a test of each found a lower magnetic state. Each site and saddle is converged to 0.03 eV/Å on DFT's own forces, and each saddle's DFT curvature along its path is negative or nearly zero, unless a doubt says otherwise. Forces had an SCF tolerance of 1e-6 eV an atom, which is looser than the default. Each energy had the default, and the program's search for lower electronic states.", "PBEsol": "Converged in the same way at its own lattice constant (+0.1%), with a cutoff of 420 eV. Its points began at r²SCAN+rVV10's, and it had no search of its own for other sites or paths.", "RPBE": "Converged in the same way at its own lattice constant (+3.2%), with a cutoff of 420 eV. r²SCAN+rVV10's points didn't give its barriers, so it had a search of its own, from those paths.", "search": "The learned potential PET-MAD-S v1.6.0, corrected to this case's 13 r²SCAN+rVV10 points, proposed the structures. From 6 unlike places it found 1 site and traced 2 paths between sites, and 5 exchanges with one surface atom, of which DFT followed the lowest if it came within about 0.6 eV of the hops. Every energy here is DFT's, but which sites a saddle joins, and the stability of each point in other directions, rest on that corrected potential. An exchange that DFT didn't follow can still end far below the adatom's lowest site.", "left_out": "The energies have no zero-point or thermal part, and no spin–orbit coupling. The cell is neutral, and the surface has no defects but those named."}, "known_errors": ["Against 87 measured barriers on flat faces, mostly of metals, r²SCAN+rVV10's median error is 26% (0.08 eV), more often too high than too low, which misses our mark of 20%. Between cases that share an adatom or a substrate and differ by over 0.1 eV, it has the right order in 169 of 186 pairs, with a mean error of 47% of the mean difference. The measurements have errors too, and those of different laboratories sometimes differ severalfold. On the 67 that all three have, the median errors are 25% in r²SCAN+rVV10, 26% in PBEsol and 19% in RPBE.", "Against 26 measured adsorption energies of metal atoms, nearly all on metals, r²SCAN+rVV10's median error is 26% (0.53 eV; always guessing the measured median gives 15%), and it binds too strongly in 21. That misses our mark of 10%.", "A harder search from other starts, begun on another potential, was made for 24 random cases of this sort. It changed none of 31 barriers by over 0.03 eV, and 2 more had a value in only one of the searches. Rearranged structures are only met by chance, and it met one over 0.1 eV below the usual search's lowest in 1 of those cases. In one its lowest site was 1.6 eV (20%) higher.", "In 15 random cases on flat metals, two more layers with a finer k-mesh and more vacuum changed barriers by a mean of 0.01 eV (2% of their mean size) and at most 0.03 eV, and adsorption energies by a mean of 0.04 eV (1% or less of their mean size) and at most 0.14 eV. In 1 case the larger cell gave no barrier. In one more the two cells' lowest sites were unlike structures, 2.8 eV apart.", "In 11 random cases on flat metals, a wider cell changed barriers by a mean of 0.01 eV (3% of their mean size) and at most 0.07 eV, and adsorption energies by a mean of 0.04 eV (1% of their mean size) and at most 0.11 eV. In one more the two cells' lowest sites were unlike structures, 1.1 eV apart."], "meanings": "An adsorption energy is from the clean slab and the free atom, and is negative where the atom binds. A barrier for hopping is the highest saddle on the lowest route that was found from the adatom's lowest site to a copy of it, less that site's energy. A structure counts as rearranged, and not as a site, if an atom of the slab has left its place, or if the adatom lies over 2 Å below where it would touch the slab from above (by covalent radii).", "energies_eV": {"barrier for hopping, in the easiest direction": {"r²SCAN+rVV10": 0.128, "PBEsol": 0.118, "RPBE": 0.166}, "adsorption energy": {"r²SCAN+rVV10": -2.314, "PBEsol": -2.61, "RPBE": -1.944}}, "agreement_between_methods": ["The barrier for hopping spans 0.048 eV among these 3 methods, or 35% of their mean size.", "The adsorption energy spans 0.666 eV among these 3 methods, or 29% of their mean size.", "They agree on the sign of each energy that more than one of them gives."], "rates_per_second": {"about": "At 25, 100, 250 and 400 °C, for crossing one copy of that saddle from the site that its barrier counts from, by transition-state theory with no tunnelling or recrossing. Every method takes r²SCAN+rVV10's prefactors, which treat the adatom alone, on a held slab, as a quantum harmonic oscillator. The prefactors haven't been checked against measurements, and an error of 0.1 eV in a barrier changes a rate 49-fold at 25 °C and 5.6-fold at 400 °C.", "hopping, in the easiest direction": {"prefactor": "2.1e12, 2.1e12, 2.1e12, 2.1e12 (from vibrations of 2.0, 2.5 and 4.3 THz at the site, and 2.4 and 4.3 THz across the saddle)", "note": "The barrier is under 3 kT from 250 °C in r²SCAN+rVV10 and PBEsol, and from 400 °C in RPBE. The motion is then no longer by separate hops, and the rate is only a scale.", "r²SCAN+rVV10": "1.5e10, 4.0e10, 1.2e11, 2.3e11", "PBEsol": "2.2e10, 5.4e10, 1.5e11, 2.8e11", "RPBE": "3.3e9, 1.2e10, 5.3e10, 1.2e11", "fastest_over_slowest": "6.5, 4.4, 2.9, 2.3"}}, "routes_in_r²SCAN+rVV10": {"barrier for hopping, in the easiest direction": "Routes of this height span the whole plane. On the corrected potential one of them has 2 moves, of 1.6 and 1.0 Å, and advances by (-2.6, 0.0) Å."}, "sites_and_saddles_in_r²SCAN+rVV10": {"lowest site": {"place": "0.2 Å from a bridge", "nearest_neighbours_A": "2 Zn at 2.62, 1 Zn at 2.67, 1 Zn at 2.97", "height_over_the_clean_slab's_outermost_atom_A": 2.11, "most_displaced_atom_of_the_slab": "Zn, by 0.52 Å", "adatom's_Bader_charge_e": -0.27, "adatom's_Hirshfeld_moment_muB": 0.0, "change_in_the_work_function_eV": 0.28, "atoms_around_the_adatom_A": "Sb 0.00 0.00 0.00; Zn -1.46 -0.17 -2.17; Zn 1.46 -0.17 -2.17; Zn 0.00 2.14 -1.59; Zn 0.00 -2.35 -1.82; Zn -2.62 2.11 -2.14; Zn 2.62 2.11 -2.14; Zn -2.63 -2.45 -2.16; Zn 2.63 -2.45 -2.16"}, "saddle of the hop": {"energy_over_the_lowest_site_eV": 0.128, "place": "0.4 Å from an fcc hollow (above no atom of the second layer)", "nearest_neighbours_A": "2 Zn at 2.62, 1 Zn at 2.63", "height_over_the_clean_slab's_outermost_atom_A": 2.18, "most_displaced_atom_of_the_slab": "Zn, by 0.39 Å", "adatom's_Bader_charge_e": -0.24, "adatom's_Hirshfeld_moment_muB": 0.0, "change_in_the_work_function_eV": 0.33, "adatom's_rough_share_of_the_motion_along_the_path": 0.54, "atoms_around_the_adatom_A": "Sb 0.00 0.00 0.00; Zn 1.81 0.55 -1.82; Zn 0.42 -1.84 -1.82; Zn -1.02 0.59 -2.35; Zn -2.21 -1.72 -2.13; Zn 0.38 2.78 -2.13; Zn 3.01 -1.74 -2.22"}}, "in_the_other_searches": {"RPBE": {"lowest site": {"nearest_neighbours_A": "2 Zn at 2.61, 1 Zn at 2.62", "size_of_the_adatom's_moment_muB": 0.0}, "saddle of the easiest hop": {"nearest_neighbours_A": "1 Zn at 2.61, 1 Zn at 2.70, 1 Zn at 2.71", "size_of_the_adatom's_moment_muB": 0.0}}}, "clean_surface": {"work_function_eV": {"r²SCAN+rVV10": 3.97, "PBEsol": 3.94, "RPBE": 3.68}, "top_layer's_d_band_centre_from_the_Fermi_level_eV": {"r²SCAN+rVV10": {"Zn": -7.55}}}, "free_atom": {"moment_muB": {"r²SCAN+rVV10": 3.0, "PBEsol": 3.0, "RPBE": 3.0}}, "run_times": ["r²SCAN+rVV10 relaxation of a bulk metal in the DFT code (2 atoms): 10 s on 8 vCPUs (AMD EPYC).", "r²SCAN+rVV10 relaxation of a clean slab (64 atoms): 138 s on 16 vCPUs (AMD EPYC).", "search for sites and paths on the learned potential PET-MAD-S v1.6.0 (65 atoms): 206 s on 8 vCPUs (AMD EPYC).", "r²SCAN+rVV10 single points that steer the search in the DFT code, 2 runs (65 atoms): 9 to 15 s each on one H100.", "search for sites and paths on the learned potential PET-MAD-S v1.6.0, corrected to the DFT points so far, 5 runs (65 atoms): 125 to 903 s each on 8 vCPUs (AMD EPYC, Intel Xeon).", "r²SCAN+rVV10 points that settle a minimum, and its search for lower states, in the DFT code, 2 runs (65 atoms): 30 to 74 s each on one H100.", "r²SCAN+rVV10 points that settle a saddle, and its search for lower states, in the DFT code, 2 runs (65 atoms): 33 to 34 s each on one H100.", "r²SCAN+rVV10 single point of a clean slab, with the search for lower states, in the DFT code (64 atoms): 156 s on 16 vCPUs (AMD EPYC).", "r²SCAN+rVV10 states of a free atom in the DFT code (1 atoms): 40 s on 8 vCPUs (AMD EPYC).", "r²SCAN+rVV10 single points for the adatom's vibrations in the DFT code, 2 runs (65 atoms): 17 to 18 s each on one H100.", "PBEsol relaxation of a bulk metal in the DFT code (2 atoms): 8 s on 8 vCPUs (AMD EPYC).", "PBEsol relaxation of a clean slab, 2 runs (64 atoms): 14 to 156 s each on 16 vCPUs (AMD EPYC).", "PBEsol single point of a clean slab, with the search for lower states, in the DFT code (64 atoms): 84 s on 16 vCPUs (AMD EPYC).", "PBEsol states of a free atom in the DFT code (1 atoms): 12 s on 8 vCPUs (AMD EPYC).", "PBEsol points that settle a minimum, and its search for lower states, in the DFT code, 2 runs (65 atoms): 24 to 68 s each on one H100.", "PBEsol points that settle a saddle, and its search for lower states, in the DFT code, 2 runs (65 atoms): 33 to 47 s each on one H100.", "RPBE relaxation of a bulk metal in the DFT code (2 atoms): 8 s on 8 vCPUs (AMD EPYC).", "RPBE relaxation of a clean slab, 2 runs (64 atoms): 20 to 102 s each on 16 vCPUs (AMD EPYC, Intel Xeon).", "RPBE single point of a clean slab, with the search for lower states, in the DFT code (64 atoms): 134 s on 16 vCPUs (Intel Xeon).", "RPBE states of a free atom in the DFT code (1 atoms): 14 s on 8 vCPUs (AMD EPYC).", "RPBE points that settle a minimum, and its search for lower states, in the DFT code, 2 runs (65 atoms): 24 to 43 s each on one H100.", "RPBE points that settle a saddle, and its search for lower states, in the DFT code, 2 runs (65 atoms): 36 to 40 s each on one H100.", "RPBE single points that steer the search in the DFT code (65 atoms): 13 s on one H100."]}